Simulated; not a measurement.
{"material": "amorphous In₄₆Ga₂₇Zn₂₇ oxide", "nominal_atomic_percent": {"Ga": 11.42, "In": 19.45, "O": 57.72, "Zn": 11.42}, "how_its_cells_were_made": "The learned potential PET-MAD-S 1.6 cooled 6 melts of about 98 atoms (starting temperature 3200 to 3400 K) at 71 to 74 K/ps, with its pressure corrected to DFT's, to 45% of their starting temperature, and then to 300 K in a few ps. VASP, in r²SCAN+rVV10 without spin, then relaxed each glass's atoms and volume at 0 K. Springs kept the hot anions from pairing. So fast a quench leaves more disorder than a real glass has, and the composition may really crystallise or unmix.", "cell": "Number 4 of 6. One cell's values scatter about the glass's.", "atoms_in_the_cell": {"Ga": 12, "In": 20, "O": 60, "Zn": 12}, "structure": {"method": "A learned potential's quench, last relaxed in r²SCAN+rVV10 by our DFT code.", "cubic_cell_side_angstrom": 10.905, "positions_angstrom": {"Ga": [[5.77, 6.98, 0.24], [8.89, 8.48, 9.87], [8.13, 5.44, 0.79], [3.21, 9.73, 4.49], [8.53, 8.98, 4.67], [3.29, 0.79, 10.5], [5.04, 4.8, 2.26], [1.08, 1.94, 9.57], [1.23, 1.1, 6.69], [6.3, 2.92, 7.0], [7.03, 3.09, 3.95], [0.3, 7.64, 4.61]], "In": [[1.41, 1.16, 2.92], [8.04, 0.72, 2.55], [10.49, 9.57, 2.05], [4.58, 3.81, 10.01], [9.99, 3.15, 1.62], [6.1, 6.41, 4.93], [6.16, 0.25, 5.29], [3.04, 8.91, 1.56], [4.68, 1.3, 2.1], [2.62, 3.8, 7.45], [8.22, 0.25, 7.8], [3.35, 9.03, 7.66], [0.27, 6.63, 7.73], [5.0, 6.1, 7.98], [8.8, 5.11, 6.23], [2.45, 6.51, 10.36], [5.96, 10.17, 10.41], [0.84, 4.03, 4.69], [0.38, 6.31, 1.82], [2.94, 6.21, 4.92]], "O": [[10.2, 8.45, 8.49], [10.66, 2.61, 10.6], [6.49, 5.8, 1.56], [5.1, 8.19, 8.46], [1.9, 7.83, 8.73], [6.06, 0.07, 3.17], [7.56, 9.77, 6.18], [10.06, 0.55, 6.92], [2.89, 3.98, 5.09], [1.65, 10.27, 7.21], [7.82, 3.7, 7.55], [10.28, 9.23, 5.12], [1.49, 0.18, 10.1], [5.68, 2.41, 5.32], [9.85, 3.66, 5.2], [10.23, 0.9, 1.9], [9.76, 5.2, 8.29], [3.36, 0.73, 3.86], [7.07, 7.99, 4.15], [1.18, 5.99, 3.79], [10.37, 7.73, 2.93], [3.85, 4.61, 0.9], [8.36, 6.83, 10.42], [4.21, 8.79, 3.25], [3.25, 5.23, 8.95], [4.92, 3.81, 7.8], [8.65, 1.57, 9.3], [1.55, 9.98, 2.72], [7.26, 4.71, 4.77], [1.18, 5.14, 0.35], [4.23, 10.67, 9.15], [0.9, 3.26, 2.67], [5.44, 3.11, 2.86], [0.77, 1.61, 4.94], [8.03, 2.81, 2.3], [4.01, 7.45, 0.39], [6.3, 1.06, 7.44], [2.73, 1.77, 1.29], [2.87, 2.47, 9.6], [7.56, 9.5, 9.03], [3.03, 1.82, 6.72], [1.31, 8.03, 0.63], [8.6, 9.75, 2.99], [4.56, 5.91, 3.59], [5.31, 2.03, 10.84], [9.95, 9.63, 10.89], [6.47, 8.6, 0.78], [7.95, 1.46, 4.64], [4.44, 6.84, 6.16], [4.35, 10.12, 6.0], [8.11, 4.01, 10.52], [0.75, 2.57, 7.86], [5.92, 5.65, 9.81], [9.55, 5.17, 1.86], [7.49, 0.45, 0.52], [10.12, 6.74, 5.87], [2.08, 8.27, 5.11], [1.57, 5.44, 6.63], [4.21, 10.53, 0.81], [7.11, 6.5, 7.1]], "Zn": [[10.74, 9.59, 6.93], [7.82, 5.46, 8.93], [6.14, 8.96, 2.69], [3.76, 2.33, 4.91], [2.17, 3.66, 1.15], [9.71, 1.74, 5.37], [4.34, 0.81, 7.58], [7.24, 2.29, 10.73], [0.84, 9.23, 9.82], [9.5, 3.35, 8.98], [9.51, 0.65, 10.79], [6.77, 8.43, 7.45]]}}, "density": {"method": "The volume that VASP's r²SCAN+rVV10 gave after the learned potential's quench.", "known_error": "It was 4% from the measured density (root mean square) in 45 oxide glasses and dense films.", "g_per_cm3": 6.25}, "thermal_conductivity": {"method": "Calculated by the harmonic theory of Allen and Feldman, in r²SCAN+rVV10 without spin, by our plane-wave PAW DFT code. That relaxed the cell's atoms again at its volume, to 0.003 eV/Å, and found its force constants by perturbation theory, at 500 eV and Γ. They were interpolated to 4×4×4 wavevectors, with the long-ranged forces of the Born charges. A mode's diffusivity sums its couplings to the others by the heat flux, and we gave that sum's delta function a Gaussian's standard deviation of 0.95 meV, which is four spacings of the lower half of the modes. The modes have Bose–Einstein statistics, and the structure is frozen at every temperature. Anharmonicity, the long free paths of sound waves, any electrons' heat and a film's interfaces are left out.", "known_error": "It usually reads low, and it failed its check on films. For about 55 bulk oxide glasses at room temperature, it gave a median 0.8 of the measured value, and 0.65 to 1.1 for eight in ten. About a quarter of those were measured as diffusivities, which we multiplied by our own heat capacities. For 19 oxide and nitride films the median was 0.8 too, but that range was 0.5 to 1.6, and it predicted the changes between one laboratory's films no better than assuming none. In–Zn and In–Ga–Zn oxides read 0.45 to 0.75, and no oxide of Hf or Zr could be checked. Other temperatures are nearly unchecked, and the cold values can be much lower still, as Si₃N₄'s was at 100 K.", "at_300_k_w_per_m_k": 0.8, "along_x_y_and_z_at_300_k_w_per_m_k": [0.827, 0.836, 0.737], "by_temperature_w_per_m_k": {"100 K": 0.464, "150 K": 0.602, "200 K": 0.695, "250 K": 0.757, "300 K": 0.8, "400 K": 0.851, "500 K": 0.879, "600 K": 0.895}}, "dielectric_response": {"method": "Perturbation theory in r²SCAN+rVV10 by our DFT code, on a shifted 2×2×2 mesh, with the ions' part from the harmonic modes at Γ. One soft mode can dominate that part in a cell.", "known_error": "These weren't themselves checked against measurements. In 356 oxide cells both constants were a median 2% above those of a method in VASP, whose static constant erred by about 25% against measured oxides. That one was 1.6 to 1.8 times too high for five of nine films with much La or Zr, and only 0.4 to 0.6 of the four highest measured constants, those of Nb₂O₅, SrTa₂O₆, LaLuO₃ and a bismuth borate.", "electronic_dielectric_constant": 4.25, "static_dielectric_constant": 15.7, "mean_born_charges_e": {"Ga": 2.97, "In": 3.22, "O": -2.1, "Zn": 2.16}}, "run_times": ["r²SCAN+rVV10 relaxation, perturbation theory with a field and Allen–Feldman sums in our DFT code (104 atoms): 677 s on 16 vCPUs (AMD EPYC)."]}